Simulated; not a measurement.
{"formula": "PtInS", "space_group": "Pmn2_1", "property": "Bader charges", "method": {"name": "r²SCAN, with Bader's analysis of the density", "program": "our DFT code", "known_error": "In our tests on over 100 crystals, our DFT code's and VASP's mean charges of an element differed by 0.01 e in the median, and by about 0.3 e at most, in perchlorates, where our DFT code's match a calculation with all the electrons."}, "notes": ["Sites are numbered by element in the order of the structure's list, and are given only where an element's atoms differ by 0.05 e or more.", "A Bader charge is not an oxidation state: in a salt it's usually smaller, and in an alloy it also counts how the atoms share the space.", "Our own script averages the atoms' charges, and gives any maximum of the density on a bond between two like atoms of a non-metal or metalloid to those atoms.", "Electrons between the atoms, as in an electride, count as an atom's unless the density has a maximum there.", "The values leave out spin–orbit coupling."], "structure": {"cell": {"a": 10.73, "b": 5.285, "c": 6.365}, "sites": [["Pt", "2a", 0, 0.2304, 0], ["Pt", "4b", 0.1661, 0.7247, 0.4501], ["In", "2a", 0, 0.3892, 0.6107], ["In", "4b", 0.1602, 0.913, 0.8349], ["S", "2a", 0, 0.9997, 0.3468], ["S", "4b", 0.1754, 0.5313, 0.087]], "relaxed_in": "r²SCAN", "starting_structure": "a calculated one from the Alexandria database"}, "values": {"mean_charges_e": {"Pt": -0.34, "In": 0.91, "S": -0.56}, "charges_of_unlike_sites_e": {"Pt1": -0.43, "Pt2": -0.3}, "mean_basin_volumes_Å3": {"Pt": 21.1, "In": 18.9, "S": 20.2}}, "ground_state": {"method": "r²SCAN", "program": "our DFT code", "energy_above_hull_meV_per_atom": 70, "magnetic_order": "none"}, "run_times": {"this_property": ["Our DFT code, r²SCAN single point with Bader charges (18 atoms, 252 k-points): 16 s on 16 vCPUs (AMD EPYC)."]}}